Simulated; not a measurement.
{"formula": "AgGaS2", "space_group": "I-42d", "property": "point defect", "of": {"defect": "Ga on S's site"}, "method": {"name": "r²SCAN supercell at one k-point, searched from several starting structures in PBEsol, corrected for its size, and set against HSE06's band edges, with the energies of the states that are stable or nearly so from a larger supercell of 96 atoms", "program": "VASP 6.6.1, with our DFT code for the band edges and the permittivity, and pydefect 0.10.1 for the correction", "known_error": "This sort of defect wasn't checked systematically, but donors' levels deeper than 0.1 eV were 0.4 eV from measured ones on average, and anion vacancies' 0.6 eV; formation energies were 0.5 eV off for Schottky and Frenkel pairs, nearly all in halides, and a like calculation of neutral oxygen vacancies was 0.8 eV off; those tests had no larger supercell."}, "notes": ["The remaining notes are on the crystal's structure and ground state.", "r²SCAN puts Cu's and Ag's filled d levels too high, so such a compound's gap is typically 0.6 to 1.1 eV too narrow, and can close."], "caution": "Some of these results are doubtful; see the notes after them.", "structure": {"cell": {"a": 5.756, "c": 10.392}, "sites": [["Ag", "4a", 0, 0, 0], ["Ga", "4b", 0, 0, 0.5], ["S", "8d", 0.2893, 0.25, 0.125]], "relaxed_in": "r²SCAN", "starting_structure": "a calculated one from the Materials Project"}, "values": {"host_band_gap_eV": 2.25, "stable_charges": [3, 1, 0, -1], "further_charges_may_be_stable": true, "transition_levels": [{"charges": "+3/+1", "above_valence_band_eV": 0.27, "below_conduction_band_eV": 1.98}, {"charges": "+1/0", "above_valence_band_eV": 1.2, "below_conduction_band_eV": 1.04}, {"charges": "0/-1", "above_valence_band_eV": 1.67, "below_conduction_band_eV": 0.58}], "formation_energy_with_fermi_level_at_valence_band_top_eV": {"+3": 0.94, "+2": 1.28, "+1": 1.48, "0": 2.68, "-1": 4.35, "-2": 7.24}, "formation_energy_with_fermi_level_in_mid_gap_eV": 2.6, "growth_for_these_energies": {"favours_the_defect": "most", "chemical_potentials_from_elements_at_0_K_eV": {"Ga": -0.57, "S": -0.98}, "in_equilibrium_with": ["elemental Ag", "solid GaS from the Materials Project"]}, "opposite_growth": {"chemical_potentials_from_elements_at_0_K_eV": {"Ga": -2.29, "S": 0.0}, "in_equilibrium_with": ["elemental S", "solid AgS₂ (structure by analogy)"], "adds_to_formation_energy_eV": 2.7}, "unpaired_electrons": {"+3": 0, "+1": 0, "0": 1, "-1": 0}, "capture_of_a_carrier": {"charge_before": 0, "captures": "hole", "zero_phonon_line_eV": 1.2, "relaxation_energy_eV": 0.26, "mean_phonon_energy_meV": 23, "huang_rhys_factor": null, "classical_barrier_to_nonradiative_capture_eV": null, "emission_peak_if_radiative_eV": 0.94, "emission_width_at_300_K_eV": 0.28}}, "ground_state": {"method": "r²SCAN", "program": "our DFT code", "energy_above_hull_meV_per_atom": 0, "magnetic_order": "none"}, "notes_on_the_results": {"notes": ["Charges from +3 to −3 were calculated, in a supercell of 48 atoms whose images lie 10.5 Å apart. There, at one mean-value k-point, away from Γ, VASP relaxed a range of defect structures with PBEsol, and then, with r²SCAN, the best at each charge that the defect held. A relaxation stops, often at its first step in the second functional, once it is predicted to gain under 4 meV more in the first or 8 meV in the second, and that gain is counted. One that runs out of steps may have up to 50 meV left. The size correction (after Kumagai and Oba) uses a static permittivity of 9.0 to 9.1 by axis. Each of two sites of S had its own search through the charges. The numbers here are for the site S, on which the defect costs least in r²SCAN, to within 0.05 eV, at a charge of 0.", "Aligned by the mean electrostatic potential, HSE06's valence-band top lies 0.49 eV below r²SCAN's, and its conduction-band bottom 0.22 eV above r²SCAN's, whose gap is 1.54 eV with the supercell's settings. Unless it is said below, a deep level stays put while those edges move, so its depth changes by that edge's shift.", "With r²SCAN, VASP also relaxed the states that are stable or nearly so in a larger supercell, of 96 atoms whose images lie 13.2 Å apart, and corrected them likewise. That changed their energies by 0.00 eV at +3, +0.01 eV at +2, +0.03 eV at +1, +0.02 eV at 0 and +0.02 eV at −1. The results include those changes, while the structures, the relaxation that follows a capture and any other state's energy are the first cell's. Counting from the valence-band top, the first cell alone gave (+3/+1) at 0.26 eV; (+1/0) at 1.21 eV; (0/−1) at 1.68 eV.", "The level (+3/+1) takes more than one electron at once, but there the charge +2 lies 0.07 eV higher, so near that a negative U isn't shown.", "At a charge of −1, it has 2 Ga at 2.37 Å and 2 Ag at 2.47 to 2.51 Å, where S had 2 Ga at 2.29 Å and 2 Ag at 2.56 Å, and one Ag atom has moved 1.0 Å off its site. At a charge of 0, with one unpaired electron, it has 2 Ga at 2.42 Å and 2 Ag at 2.64 Å, where S had 2 Ga at 2.29 Å and 2 Ag at 2.56 Å, and lies 0.3 Å off the site. At a charge of +1, it has 2 Ga at 2.46 Å and 2 Ag at 2.77 Å, where S had 2 Ga at 2.29 Å and 2 Ag at 2.56 Å. At a charge of +3, it has 2 Ag at 2.59 to 2.67 Å and 2 S at 2.80 to 2.82 Å, where S had 2 Ga at 2.29 Å and 2 Ag at 2.56 Å (of which 2 Ga are now 3.29 to 4.37 Å away), and lies 1.3 Å off the site, and 2 Ga atoms have moved 0.8 Å away from the defect's site.", "At a charge of 0 the defect can capture a hole from the valence-band top, which frees 1.20 eV. The atoms then move, and give 0.26 eV to phonons, so the emission peaks at 0.94 eV. Of that relaxation, 0.07 eV is the correction for the cell's size, mostly for the ions' polarisation beyond it. The motion and its forces are only those within the cell. By the forces that set off that motion, the phonons' mean energy is 23 meV. That makes the band 0.18 eV wide at half its height in the cold, and 0.28 eV at 300 K. The classical barrier to capture and the Huang–Rhys factor are too sensitive to the small forces that were left on the initial structure to be given. Any error in HSE06's gap passes into these energies. Stiff modes rule the phonons' mean energy, so a Huang–Rhys factor made from it would be a lower bound. In our tests in GaN, this method's emission peaks were 0.15 to 0.9 eV too low.", "That near the valence-band top, and at so high a charge, (+3/+1) may not lie in the gap at all, given the error of the correction for the cell's size. Its structures include those of a second search, for the crystal's doping limits, which chooses its own starting structures and charges. That search found the best at a charge of −3. Each of those new best structures, as PBEsol had it, was also relaxed at the charges beside its own, which gave no clearly lower state in which the defect holds its charge. Such a structure was kept in place of the first search's only if r²SCAN put it over 0.05 eV lower, both with and without the size correction and the band edges' moves.", "The levels on the other site are only for information, and are from r²SCAN's energies in the first supercell, counted from HSE06's valence-band top. On S it costs as much in mid-gap, and has (+3/+1) at 0.21 eV; (+1/0) at 1.22 eV; (0/−1) at 1.75 eV.", "With the Fermi level at the valence-band top, the formation energy is 10.44 eV at a charge of −3. By these runs that charge is never stable, and in a larger cell the defect may not keep it.", "The size correction reaches 1.6 eV in the first supercell, so the energy at a charge of +3 is less sure. The level (+3/+1) lies inside r²SCAN's own valence band, and would leave the gap if it moved with that edge to HSE06's. No charge more positive than +3 was calculated, though it may reach one, so a level may be missing, and the formation energy too high. Only the nearest neighbours are listed, so longer bonds may be left out.", "The remaining notes are on the crystal's structure and ground state.", "The crystal's relaxation began in space group Cc with 8 atoms in the primitive cell, and ended within 0.03 Å of the higher symmetry of space group I-42d."]}, "run_times": {"this_property": ["Our DFT code, r²SCAN single point, 2 runs (8 atoms): 5 s (60 k-points) and 11 s (245 k-points) on 4 vCPUs (AMD EPYC).", "Our DFT code, HSE06 single point with band energies (8 atoms, 60 k-points, bands at 5 k-points): 75 s on 16 vCPUs (AMD EPYC).", "Our DFT code, r²SCAN single point with band energies (8 atoms, 5×5×5 k-mesh, bands at 4 k-points): 12 s on 4 vCPUs (AMD EPYC).", "Our DFT code, r²SCAN DFPT Γ-point phonons, permittivity and Born charges with their ground state (8 atoms, 100 k-points, further k-points of its own for the field's response): 51 s on 16 vCPUs (AMD EPYC).", "pydefect, finite-size charge corrections, 161 runs: 2 to 7 s each on 4 vCPUs, summing to 7.1 min.", "A calculation may also rest on runs that weren't added for it.", "Its runs, timed or not, include those on the perfect crystal, and any on an element, but not those behind its hull of competing phases."]}}